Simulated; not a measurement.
{"formula": "Ba2AuIn12", "space_group": "P4/nbm", "property": "orbital make-up of the electronic states", "method": {"name": "r²SCAN, with Löwdin's projections of the states", "program": "our DFT code", "known_error": "In our tests on 61 crystals, our DFT code and VASP agreed within 0.05 eV on a centre and 1 point on a share nine times in ten, but another choice of orbitals often changes a share by 10 to 60% of itself, and typically moves a centre by 0.1 eV, or by 0.3 for an early metal's d and 0.7 for a metal's p."}, "notes": ["Our DFT code projects the states on free atoms' orbitals, made orthogonal by Löwdin's method, and our own script averages over energy, so counts and shares are approximate.", "A shell's centre is the mean energy of the middle 80% of its filled states, over all its element's atoms, and its marks are the means around their 10% and 90% points. Its count includes its share of the bonds, so a formally empty shell has one too.", "Energies are from the Fermi level, and states are counted down to −12 eV, or −17 for Ba 5p, In 5s and In 5p. A shell may have gaps between its marks, so its centre is a mean and needn't be a level. Weight in a distant band can pull a mark far out, and the centre too.", "Densities of states are of both spins, and are converged to about 5%, except beside narrow peaks and in dips. Those at the Fermi level are averaged over about 0.1 eV, so beside a steep edge they take in its tail.", "The rest of the states lies in shells that aren't named, such as most elements' outer s, or in no orbital, as between the atoms. Most metals' empty p shells aren't projected on, so their neighbours' counts and shares take in part of that weight.", "The empty d shell of Ba is projected on for the shares, and not for the counts.", "The d shell of Ba is wide enough to take in part of the neighbours' states, so its weight at the Fermi level can be too high.", "These states are calculated without spin–orbit coupling, which would split Au 5d, Ba 5p and In 5p."], "values": {"filled_shells": {"Ba 5p": {"electrons_per_atom": 5.9, "centre_eV": -14.01, "lower_mark_eV": -14.2, "upper_mark_eV": -13.6}, "Au 5d": {"electrons_per_atom": 9.5, "centre_eV": -5.21, "lower_mark_eV": -6.1, "upper_mark_eV": -4.1}, "In 5s": {"electrons_per_atom": 1.2, "centre_eV": -5.43, "lower_mark_eV": -8.3, "upper_mark_eV": -1.9}, "In 5p": {"electrons_per_atom": 2.1, "centre_eV": -2.88, "lower_mark_eV": -7.4, "upper_mark_eV": -0.5}}, "states_at_the_fermi_level_per_eV_per_atom": 0.34, "mean_states_per_eV_per_atom_in_ranges_from_the_fermi_level": {"−1.5 to 0 eV": 0.48, "−0.3 to 0 eV": 0.37, "0 to 0.3 eV": 0.25, "0 to 1.5 eV": 0.34}, "shares_at_the_fermi_level_percent": {"In 5p": 65, "In 5s": 15, "Ba 5d": 15, "Au 5d": 1, "the rest": 4}, "states_at_the_fermi_level_per_eV_per_atom_of_its_element": {"Ba 5d": 0.38, "Au 5d": 0.076, "In 5s": 0.064, "In 5p": 0.28}}, "structure": {"origin_choice": 2, "cell": {"a": 6.914, "c": 17.814}, "sites": [["Ba", "4h", 0.75, 0.25, 0.2462], ["Au", "2c", 0.75, 0.25, 0], ["In", "4g", 0.25, 0.25, 0.1805], ["In", "4g", 0.25, 0.25, 0.341], ["In", "8m", 0, 1, 0.0856], ["In", "8m", 0.0724, 0.9276, 0.4291]], "relaxed_in": "r²SCAN", "starting_structure": "a calculated one from the Alexandria database"}, "ground_state": {"method": "r²SCAN", "program": "our DFT code", "energy_above_hull_meV_per_atom": 14, "magnetic_order": "none"}, "notes_on_the_results": {"notes": ["Within 1.5 eV of the Fermi level the density of states, per eV and atom and averaged over about 0.1 eV, is highest (0.63) at −1.15 eV. It stays above half of that from −2.48 to +0.08 eV, which reaches beyond those 1.5 eV. Within 1.5 eV of the Fermi level it is lowest (0.21) at +0.25 eV."]}, "run_times": {"this_property": ["Our DFT code, r²SCAN single point with density of states, 2 runs (30 atoms, 75 k-points, 400-point k-mesh for the density of states): 5.6 to 7.6 min each on 16 vCPUs (Intel Xeon).", "Of these, the runs added for the analysis of the shells (methods run: r²SCAN) used 90 vCPU-minutes.", "Of these, the runs added for the analysis of the Fermi level (methods run: r²SCAN) used 2.0 vCPU-hours.", "A calculation may also rest on runs that weren't added for it."]}}